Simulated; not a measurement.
{"formula": "Ti2PtAuAl2", "space_group": "P-6m2", "property": "magnetic moments under pressure", "method": {"name": "r²SCAN, from cells of slightly less and more volume with the shape and atoms relaxed, at 0 K", "program": "dft", "known_error": "In our tests of r²SCAN on three strongly magnetic metals, the net moment's fall with pressure was within 12% of the measured one in two of them, but three times too small in YFe₂, and in 29 crystals whose d ln m/d ln V was 1 or more, another meta-GGA found no magnetic order in half, and typically differed by a factor of two in the rest."}, "notes": ["The values leave out spin–orbit coupling.", "The remaining notes are on the crystal's structure and ground state.", "r²SCAN can give a metal moments that are too large, or that the real one lacks, and can choose the wrong order."], "structure": {"cell": {"a": 4.394, "c": 5.697}, "sites": [["Ti", "2g", 0, 0, 0.2403], ["Pt", "1c", "1/3", "2/3", 0], ["Au", "1f", "2/3", "1/3", 0.5], ["Al", "1d", "1/3", "2/3", 0.5], ["Al", "1e", "2/3", "1/3", 0]], "relaxed_in": "r²SCAN", "starting_structure": "a calculated one from the Open Quantum Materials Database"}, "values": {"log_moment_slope_with_log_volume": 0.58, "hydrostatic_bulk_modulus_GPa": 153}, "ground_state": {"method": "r²SCAN", "program": "dft", "energy_above_hull_meV_per_atom": 0, "magnetic_order": "ferromagnetic"}, "notes_on_the_results": {"notes": ["With 2% less and more volume (steps of 0.02 in ln V), and the shape and atoms relaxed, in the same magnetic order, the pressure changes by +3.20 and −2.91 GPa, which is a bulk modulus of 153 GPa. Each 1% of volume changes a by 0.26% and c by 0.48%.", "The integral of the spin density's size, which is 0.31 μB per atom, changes by −1.12% when squeezed and by +1.21% when stretched, so d ln m/d ln V is 0.58. The net moment changes by −0.011 and +0.012 μB per formula unit."]}, "run_times": {"this_property": ["r²SCAN relaxation in a fixed cell, 5 runs (6 atoms, 1,089 k-points, spin-polarised): from 15 s to 20 s (both of those: 3 steps) on 16 vCPUs (Intel Xeon), summing to 84 s."]}}